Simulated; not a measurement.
{"formula": "Mg4Rh2SnSi", "space_group": "P-6m2", "property": "optical response and colour of a metal", "method": {"name": "r²SCAN", "program": "dft", "known_error": "In our tests on 21 metals, its reflectance near 633 nm missed the measured one by 4 percentage points in the median, but by 19 to 28 in copper, TiN and AuAl₂, and in an earlier test by 38 in VN."}, "notes": ["The spectrum is that of independent particles, without local fields or spin–orbit coupling. The free electrons' damping isn't calculated, but taken as 0.1 eV. The transitions between bands are smeared by 0.1 eV, and their lifetimes, which would smooth peaks and dips, are left out.", "The lowest plasmon is taken as the first energy at which ε₁ rises through zero with an ε₂ under 2, or under 5 if that zero is sharp. The strongest peak of energy loss can lie far higher. Over 8 eV ε₁ often grazes zero, so the plasmon can be many eV wide, and another zero could have counted. Its energy hasn't been tested against measurement."], "structure": {"cell": {"a": 4.362, "c": 8.75}, "sites": [["Mg", "2g", 0, 0, 0.3378], ["Mg", "2h", "1/3", "2/3", 0.1773], ["Rh", "1a", 0, 0, 0], ["Rh", "1d", "1/3", "2/3", 0.5], ["Sn", "1e", "2/3", "1/3", 0], ["Si", "1f", "2/3", "1/3", 0.5]], "relaxed_in": "r²SCAN", "starting_structure": "a calculated one from the Open Quantum Materials Database"}, "values": {"unscreened_plasma_energy_of_free_electrons_eV": 5.08, "least_unscreened_plasma_energy_over_polarisations_eV": 1.55, "polarisation_of_plasmon_and_onset": "across c", "lowest_plasmon_eV": 14.61, "interband_onset_eV": null, "reflectance_percent": {"450 nm": 46, "550 nm": 55, "633 nm": 55, "650 nm": 55}, "permittivity_at_633_nm": {"ε1": -1.2, "ε2": 16}, "interband_ε2": {"0.5 eV": 29, "0.75 eV": 17, "1 eV": 18, "1.25 eV": 14, "1.5 eV": 13, "2 eV": 15, "3 eV": 8.8, "5 eV": 7.5}, "plasmonic_quality_−ε1/ε2_at_633_nm": 0.08, "colour_CIELAB": {"L*": 78, "a*": 0, "b*": 9, "C*": 9}, "sunlight_absorbed_by_an_opaque_piece_percent": 44, "daylight_through_a_10_nm_film_percent": 32, "width_of_hyperbolic_range_eV": 0.22, "absorption_of_a_small_sphere_in_water_um2_per_um3": {"400 to 700 nm": 21, "700 to 1350 nm": 4.7}, "mean_interband_ε2_from_800_to_2500_nm": 17}, "ground_state": {"method": "r²SCAN", "program": "dft", "energy_above_hull_meV_per_atom": 59, "magnetic_order": "none"}, "notes_on_the_results": {"notes": ["A reflectance is a flat surface's at normal incidence, and the colour is that of its mirror reflection in daylight. They and ε are means over polarisations. The film is free-standing, and the sunlight is AM1.5G. The sphere is far smaller than the wavelength, and a value for a range is a mean over photon energy.", "The crystal is so anisotropic that the film is calculated from the whole tensor of ε, and not from its mean. The film's value is the daylight that passes through flat grains which are much wider than the wavelength, averaged over all their orientations, for unpolarised light that falls face on. A single crystal 10 nm thick would pass 29 to 34%, depending on its orientation. A film whose grains are far smaller than its thickness would pass 33%, by Bruggeman's effective medium. We haven't tested either model of the grains against a measured film, and grains of a size between them can give a value outside both.", "The free electrons' plasma energy is 5.08 eV (6.1 across c and 1.5 along c). The plasmon is given for light polarised across c, where the crystal conducts best. That polarisation's ε₁ first rises through zero at 3.08 eV, but with an ε₂ of 6.3 that is too damped to count as a plasmon. The lowest zero that is sharp, or has little loss, is the plasmon at 14.61 eV.", "Up to 8 eV, the mean ε₂ of the transitions between bands has local peaks of 29 at 0.5 eV, 16 at 1.8 eV and 13 at 3.8 eV. For light polarised across c, the ε₂ of the transitions between bands is already over 1 at 0.3 eV, the lowest energy that is looked at, so no onset is given. A clear window, in which it stays under 1 just above the plasmon, is looked for only where the plasmon lies under 5 eV.", "At 633 nm, by axis, ε is −7.9 + 17i across c and 12 + 14i along c. Depending on the polarisation, it reflects 62% across c and 43% along c, a contrast of 19 points.", "Between 0.5 and 5 eV, a small sphere of it in water absorbs with its most prominent peak at 3.00 eV, where its cross-section for each volume is 33 μm² per μm³ and ε is −0.86 + 6.5i for the polarisation that absorbs most. By 5 eV that cross-section has risen further, to 62. The sphere's plasmon needs ε₁ near −3.5 and a small ε₂.", "From 0.68 eV to 0.90 eV the crystal is hyperbolic: ε₁ is negative for one polarisation and positive for another, and in both larger in size than ε₂. The loss matters least at 0.72 eV, where ε is −56 + 35i across c and 6.4 + 3.5i along c. Its lower end is set by the positive ε₁, and just beyond it ε is 4.8 + 5.1i along c. Its upper end is set by the negative ε₁, and just beyond it ε is −30 + 30i across c."]}, "run_times": {"this_property": ["r²SCAN single point with independent-particle optics (8 atoms, 500 k-points, 100 bands, k·p interpolation between the k-points): 62 s on 4 vCPUs (AMD EPYC)."]}}